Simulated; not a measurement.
{"formula": "YCoSi", "space_group": "P4/nmm", "property": "magnetocrystalline anisotropy and orbital moments", "method": {"name": "r²SCAN with spin–orbit coupling, in the projected form, by second variation, summed by tetrahedra", "program": "dft", "known_error": "On 20 ferromagnetic metals in our tests, given their measured structures and orders, it had the measured easy direction for 16 and the anisotropy constant within a factor of two for 10, but another order can reverse its sign. r²SCAN has no unique form for spins that can tilt. On 60 random magnets with small cells, in the DFT code but with smearing, older PAW data and coarser k-meshes, the spin–orbit part in its multicollinear form, which we trust less, differed from the projected form's by a median of 21%, and had the other sign for 6. In the projected form, second variation came within 10% of self-consistent runs for 56 of the 58 of those that had both."}, "notes": ["These values belong to the calculated collinear order, which may well not be the real one, and another order would have others.", "In the calculated order, spins are opposed in half of the Co–Co pairs at 2.84 Å and in all at 4.02 Å. The real crystal's pattern can be another.", "The anisotropy is for 0 K, and includes the dipolar energy. We haven't tested the orbital moments against measurements.", "The remaining notes are on the crystal's structure and ground state.", "r²SCAN can give a metal moments that are too large, or that the real one lacks, and can choose the wrong order."], "caution": "The crystal's structure or ground state is in some doubt; see the notes after the results.", "values": {"anisotropy_constant_MJ_per_m3": 0.084, "anisotropy_energy_meV_per_magnetic_atom": 0.028, "easy_axis": "c", "hard_axis": "[110]", "direction_is_clear_of_the_k_point_error": true, "orbital_moments_μB": {"spins along c": {"Co": 0.041}, "spins along [1 −1 0]": {"Co": 0.043}}}, "structure": {"origin_choice": 2, "cell": {"a": 4.018, "c": 6.519}, "sites": [["Y", "2c", 0.25, 0.25, 0.3148], ["Co", "2a", 0.75, 0.25, 0], ["Si", "2c", 0.25, 0.25, 0.8149]], "relaxed_in": "r²SCAN", "starting_structure": "a calculated one from the Open Quantum Materials Database"}, "ground_state": {"method": "r²SCAN", "program": "dft", "energy_above_hull_meV_per_atom": 0, "magnetic_order": "antiferromagnetic"}, "notes_on_the_results": {"notes": ["Spin–orbit coupling is added to the collinear state by second variation. In r²SCAN the spin moments within atomic spheres are Co ±0.96 μB.", "The easiest direction is c. Spins along [1 −1 0] cost 0.0276 meV per magnetic atom more, and along [110], the hardest, 0.0708. The barrier between the first two is K = 0.084 MJ/m³, to within about 0.020 from the k-points and how they are summed. The order has less symmetry than the crystal, and these directions are for one of its domains.", "In meV per magnetic atom, the energy along [1 −1 0] less that along c is made of +0.0229 from spin–orbit coupling in second variation with smearing, +0.0082 from removing the smearing and −0.0035 from the dipolar fields between the atoms (without a sample's shape). Half the change in each element's spin–orbit energy is Y +0.0181, Co +0.0095, Si −0.0048. That splits what two elements cause together equally between them, and would add up to the first part if second order were exact.", "Orbital moments are means over a site's atoms, projected on orthogonalised (Löwdin) atomic orbitals, in second variation, and positive where parallel to the atom's spin.", "The dipolar part is summed over the spin density of the run without spin–orbit coupling. It leaves out each atom's field on itself, taking an atom to be all the points that lie nearest to it. With touching spheres as the atoms, it would be −0.0040 meV per magnetic atom, in place of −0.0035.", "In its projected form, r²SCAN sees the spin density only along the direction that is being tested, so a tilt of the spins away from that direction has no exchange field.", "The finest k-mesh has 1,728 points. The directions' energies are summed on it by tetrahedra, which have no smearing but converge more slowly with the k-mesh. The density, the spin and orbital moments and the elements' shares have a Gaussian smearing of 0.1 eV. The PAW data and the cutoff, of 561 eV, are the defaults of the DFT code.", "The remaining notes are on the crystal's structure and ground state.", "In its magnetic order, a distortion strains the crystal by up to 1.0%, which is averaged out in the structure that is given."]}, "run_times": {"this_property": ["r²SCAN single point (12 atoms, 216 k-points, spin-polarised): 1.7 min on 4 vCPUs (Intel Xeon).", "NumPy and SciPy, dipolar sum over the spin density: 14 s on 4 vCPUs (Intel Xeon).", "r²SCAN single point with force-theorem magnetic anisotropy, continued from the converged state (12 atoms, 216 k-points, 1,728-point k-mesh for the non-self-consistent bands, spin-polarised): 12 min on 4 vCPUs (Intel Xeon).", "Together these used 54 vCPU-minutes."]}}